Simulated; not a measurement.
{"formula": "C8H8N2O4S2", "space_group": "P2_1/c", "property": "refractive index and optical absorption", "method": {"name": "r²SCAN+rVV10 by independent particles, moved to HSE06's gap, without excitons, local fields, phonons or spin–orbit coupling", "program": "dft", "known_error": "In our tests on three crystals of molecules or rare-gas atoms the refractive index was 6 to 9% too high, partly because their relaxed cells are denser than the measured ones."}, "notes": ["Local fields, which are strong in a molecule or a molecular ion, would lower the index most along its bonds, and can halve the birefringence, though they hardly changed a carbonate's.", "The onsets rest on HSE06's gap, which is too narrow in such crystals, and leave out excitons, which lower a real edge and so take back much of that error, or reverse it. In our two tests, that gap lay 0.3 and 0.4 eV above the measured edge of absorption.", "Coordinates of k are in the reciprocal axes of the conventional cell.", "The remaining notes are on the crystal's structure and ground state.", "In a crystal of molecules, the gap in r²SCAN+rVV10 was typically 35 to 45% narrower than by G₀W₀ in our tests."], "caution": "The crystal's structure or ground state is in some doubt; see the notes after the results.", "values": {"refractive_index_at_long_wavelengths": 1.78, "electronic_permittivity": 3.18, "refractive_index_at_589_nm": 1.83, "refractive_index_at_589_nm_by_polarisation": {"along b": 1.6, "at 25° from c": 1.73, "at 39° from a": 2.12}, "birefringence_at_long_wavelengths": 0.453, "birefringence_at_589_nm": 0.522, "abbe_number": 23, "onset_of_direct_absorption_at_1_per_μm_eV": 4.03, "onset_above_band_gap_eV": 0.09, "onset_of_direct_absorption_at_10_per_μm_eV": 4.72, "direct_absorption_at_589_nm_per_μm": 0, "efficiency_of_an_ideal_solar_cell_0.5_μm_thick_by_direct_absorption_percent": 0.0}, "structure": {"cell": {"a": 6.976, "b": 12.026, "c": 6.218, "beta": 104.82}, "sites": [["C", "4e", 0.0096, 0.0633, 0.0052], ["C", "4e", 0.0661, 0.1336, 0.6466], ["C", "4e", 0.3358, 0.1105, 0.9401], ["C", "4e", 0.4039, 0.1499, 0.7435], ["H", "4e", 0.0806, 0.0902, 0.1743], ["H", "4e", 0.1346, 0.6034, 0.5505], ["H", "4e", 0.4834, 0.2288, 0.775], ["H", "4e", 0.4949, 0.0874, 0.6888], ["O", "4e", 0.2224, 0.1655, 0.572], ["O", "4e", 0.4317, 0.0918, 0.1282], ["N", "4e", 0.1324, 0.1006, 0.864], ["S", "4e", 0.1622, 0.6362, 1.007]], "relaxed_in": "r²SCAN+rVV10", "starting_structure": "a measured one from the Crystallography Open Database"}, "ground_state": {"method": "r²SCAN+rVV10", "program": "dft", "energy_above_hull_meV_per_atom": 242, "magnetic_order": "none"}, "notes_on_the_results": {"notes": ["Every transition is moved up by 0.91 eV, which makes the least direct gap 3.98 eV, as in HSE06. The band gap in HSE06 is 3.95 eV, and without phonons nothing is absorbed between the two.", "The transition across r²SCAN+rVV10's least direct gap, at the zone-boundary point k = (0.5, 0, 0), is weak: its Kane energy 2|p|²/m is 0.07 eV, as a mean over polarisations. The first transition at that point whose mean Kane energy is 1 eV or more lies 0.71 eV higher.", "Some polarisation reaches 1 per μm at 4.00 eV, and at 4.39 eV all of them do, a spread of 0.39 eV. The first polarisation lies at 40° from c and the last along b, 90° apart.", "Up to 11 eV, the mean ε₂, smoothed by 0.1 eV, has peaks of 6.7 at 5.1 eV, 1.3 at 6.3 eV and 1.8 at 8.1 eV.", "The remaining notes are on the crystal's structure and ground state.", "The crystal's relaxation moved far from the starting structure.", "Its cell's c ends 12% shorter than in the measured structure from which it began. The calculation leaves out thermal and zero-point expansion."]}, "run_times": {"this_property": ["HSE06 single point with band energies (48 atoms, 12 k-points, bands at 7 k-points): 72 s on 16 vCPUs (Intel Xeon).", "r²SCAN+rVV10 single point with independent-particle optics (48 atoms, 40 k-points, 206 bands, k·p interpolation between the k-points): 81 s on 16 vCPUs (Intel Xeon).", "r²SCAN+rVV10 single point with independent-particle optics (48 atoms, 40 k-points, 1 k-point for the optics, 69 empty bands): 31 s on 16 vCPUs (Intel Xeon).", "Together these used 49 vCPU-minutes."]}}